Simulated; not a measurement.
{"formula": "HfZrON2", "space_group": "I4mm", "property": "lattice thermal conductivity", "of": {"temperature_K": 300}, "method": {"name": "the phonons' Boltzmann equation with three-phonon, four-phonon and isotope scattering, and wave-like tunnelling between branches, on forces from r²SCAN", "program": "The DFT code, phono3py 4.13 and FourPhonon 1.3, with our own scripts for the force constants", "known_error": "In our test of r²SCAN near 300 K on 44 crystals that are bonded in three dimensions, it lay typically 13% above single crystals' measured values and 50% above polycrystals', and one in ten was off by a factor of 2."}, "notes": ["Hf and Zr are ordered here on sites with like surroundings, over which a real sample may mix them at random. The conductivity is the ordered model's. Scattering by disorder is left out, so the disordered alloy's may be several times lower, above all where it mixes unlike masses.", "The conductivity is a mean over directions, for the perfect lattice as it is at 0 K, whether or not that survives to this temperature.", "The force constants were fitted to the forces in 138 randomly displaced supercells, with Born charges found by perturbation theory with r²SCAN.", "The strongest bonds set the cubic forces' share, which says little of a loosely held atom.", "The carriers' medians are weighted by the heat that each mode carries, and that of the free path needn't be the product of the other two. These medians follow whichever modes still carry the heat, so more scattering can raise them.", "Branches are counted from the lowest at each wavevector.", "The phonons' mesh has 2,890 wavevectors, and a listed mode's share of the heat is that of all its equivalent wavevectors together. The modes nearest Γ also stand for the longer waves that the mesh misses, so their shares, and those of the lowest frequencies, depend on the mesh.", "Tunnelling between branches is in the conductivity, and is left out of the shares of the heat and of the medians.", "The grains' walls are taken to scatter every phonon. The values by axis within one grain include tunnelling.", "Wavevectors q are in the reciprocal axes of the conventional cell.", "The values leave out spin–orbit coupling.", "The remaining notes are on the crystal's structure and ground state.", "The gap in r²SCAN is typically 20 to 30% too narrow, by our tests."], "caution": "Some of these results are doubtful; see the notes after them.", "structure": {"cell": {"a": 4.001, "c": 10.955}, "sites": [["Hf", "2a", 0, 0, 0], ["Zr", "2a", 0, 0, 0.3565], ["O", "2a", 0, 0, 0.1773], ["N", "4b", 0, 0.5, 0.4302]], "relaxed_in": "r²SCAN", "starting_structure": "a calculated one from the Open Quantum Materials Database"}, "values": {"conductivity_W_per_m_K": 21, "conductivity_by_axis_W_per_m_K": {"a": 25, "b": 25, "c": 13}, "isotopically_pure_conductivity_W_per_m_K": 21, "conductivity_in_100_nm_grains_W_per_m_K": 10, "conductivity_by_axis_within_one_100_nm_grain_W_per_m_K": {"a": 11, "b": 11, "c": 7.6}, "frequency_below_which_heat_is_carried_in_100_nm_grains_cm-1": {"50%": 87, "90%": 446}, "percent_of_heat_by_the_lowest_three_branches_in_100_nm_grains": 72, "lattice_thermal_diffusivity_mm2_per_s": 12, "isochoric_heat_capacity_MJ_per_m3_K": 1.77, "heat_carriers": {"median_free_path_nm": 120, "median_speed_km_per_s": 3.4, "median_lifetime_ps": 35, "percent_of_heat_capacity_that_carries_half_the_heat": 1.4}, "frequency_below_which_heat_is_carried_cm-1": {"50%": 54, "90%": 258}, "percent_of_heat_by_frequency_cm-1": {"0 to 50": 45, "50 to 100": 34, "100 to 150": 7, "150 to 200": 2, "200 to 250": 2, "250 to 300": 1, "300 to 350": 1, "350 to 400": 2, "400 to 450": 2, "over 450": 5}, "percent_of_heat_by_branch": {"1": 32, "2": 44, "3": 10, "4": 1, "5": 1, "6": 2, "7 to 15": 11}, "modes_that_carry_the_most_heat": [{"branch": 2, "at": "q = (1/17, 0, 0)", "equivalent_wavevectors": 4, "frequency_cm-1": 23, "speed_km_per_s": 4.6, "lifetime_ps": 550, "percent_of_heat": 6.0}, {"branch": 2, "at": "q = (1/17, 0, 1/5)", "equivalent_wavevectors": 8, "frequency_cm-1": 26, "speed_km_per_s": 4.2, "lifetime_ps": 300, "percent_of_heat": 5.5}, {"branch": 1, "at": "q = (1/17, 0, 0)", "equivalent_wavevectors": 4, "frequency_cm-1": 8, "speed_km_per_s": 1.8, "lifetime_ps": 1200, "percent_of_heat": 2.1}, {"branch": 1, "at": "q = (1/17, 0, 1/5)", "equivalent_wavevectors": 8, "frequency_cm-1": 24, "speed_km_per_s": 3.1, "lifetime_ps": 190, "percent_of_heat": 2.0}, {"branch": 2, "at": "q = (1/17, 1/17, 1/5)", "equivalent_wavevectors": 8, "frequency_cm-1": 35, "speed_km_per_s": 3.9, "lifetime_ps": 110, "percent_of_heat": 1.5}, {"branch": 2, "at": "q = (2/17, 0, 1/5)", "equivalent_wavevectors": 8, "frequency_cm-1": 46, "speed_km_per_s": 4.1, "lifetime_ps": 110, "percent_of_heat": 1.4}, {"branch": 2, "at": "q = (2/17, 1/17, 1/5)", "equivalent_wavevectors": 16, "frequency_cm-1": 42, "speed_km_per_s": 4.2, "lifetime_ps": 50, "percent_of_heat": 1.3}, {"branch": 2, "at": "q = (1/17, 1/17, 0)", "equivalent_wavevectors": 4, "frequency_cm-1": 12, "speed_km_per_s": 1.9, "lifetime_ps": 820, "percent_of_heat": 1.3}], "heat_capacity_weighted_anharmonic_linewidth_percent_of_frequency": 1.6, "cubic_forces_at_classical_thermal_displacements_percent_of_harmonic": 12, "four_phonon_percent_of_heat_carrying_phonons_scattering": 11, "tunnelling_percent_of_conductivity": 1}, "ground_state": {"method": "r²SCAN", "program": "dft", "energy_above_hull_meV_per_atom": 50, "magnetic_order": "none"}, "notes_on_the_results": {"notes": ["The conductivity would be 13% higher without four-phonon scattering, and 2% lower in the relaxation-time approximation.", "Our own correction for the longest sound waves, which phono3py's mesh samples poorly, gives 9% of the conductivity.", "By the fitted force constants, the lowest optical mode at Γ is 173 cm⁻¹, moving the atoms mostly perpendicular to c, with 93% of its kinetic energy on O; and the lowest mode of the waves that double the cell, at the zone-boundary point q = (0, 0, 1), is 38 cm⁻¹, moving the atoms mostly perpendicular to c, with 61% of its kinetic energy on Hf, 28% on Zr and 11% on N. Under 40 cm⁻¹ the fit can be off by tens of cm⁻¹, and can hide a weak instability. A mode can be low because its atoms are heavy, so these shares needn't show which atom is held most loosely.", "A separate calculation of its harmonic spectrum, by frozen waves, found no imaginary mode at its own wavevectors.", "The remaining notes are on the crystal's structure and ground state.", "The crystal's relaxation began in space group Cm with 5 atoms in the primitive cell, and ended within 0.03 Å of the higher symmetry of space group I4mm."]}, "run_times": {"this_property": ["Drawing of randomly displaced supercells: 1 s on 4 vCPUs (AMD EPYC).", "r²SCAN single point, 140 runs: from 7 s (20 atoms, 6 k-points) to 28 s (30 atoms, 12 k-points) on 4 vCPUs (AMD EPYC), summing to 34 min.", "r²SCAN single point, 2 runs (30 atoms, 20 k-points): 13 to 14 s each on 16 vCPUs (AMD EPYC).", "r²SCAN DFPT permittivity and Born charges with their ground state (5 atoms, 200 k-points, further k-points of its own for the field's response): 29 s on 4 vCPUs (AMD EPYC).", "phono3py and FourPhonon, phonon Boltzmann transport with three-phonon scattering and randomly sampled four-phonon processes, after a fit of force constants to given forces (5 atoms, 2,890 three-phonon q-points): 2.6 min on 16 vCPUs (AMD EPYC).", "Together these used 3.1 vCPU-hours."]}}